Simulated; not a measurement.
{"series": "Exchange of hydroxide, oxide or water for HF, to give M(V) with 1 × fluoride, at a net charge of 0", "what_changes": "the element M", "about": "These values are gathered from the members' own records, and the series may have further members that aren't given here. A pair of members is compared in the methods that have both. The methods disagree on it if two put it in opposite orders, each by more than any stated margin, and it's otherwise too close to tell if one is within that margin. Signs are counted likewise. A percentage is null where the mean size is within the margin. Agreement between methods doesn't show that they're right.", "quantities": [{"quantity": "log₁₀ K of exchange, with 12 outer waters", "methods_and_checks": ["Single points in def2-TZVPD and SMD water, with any CCSD(T) in a local approximation (DLPNO) and near its basis limit, on B3LYP-D4's structures and vibrations of the lowest forms that a learned potential proposed, at 25 °C. Any CCSD(T) has ωB97M-V's outer waters. All methods share their arrangements, which scatter by about 6 kJ/mol a solute, so small differences between members may be chance. We found too few measured constants of this sort to check it. As a rough guide, this is the check of our binding constants. Against 553 binding constants that were measured, or follow from measured constants, ωB97M-V's values with 12 outer waters were 2.5 powers of ten off on average (50% of their mean size), with a mean error of +1.8.", {"for": ["V", "Nb", "Ta"], "about": "The local approximation can err more for a metal's oxo ions than for other species. On seven such reactions it was within 0.04 eV of canonical CCSD(T) for four, and off by 1.0, 2.2 and 2.3 powers of ten for the rest, the last being for HMnO₄'s pKa with no outer waters, which it puts at −2.0 against the canonical −4.3 (about 50% off)."}], "members": [{"member": "V", "note": "[VO(OH)₃] + HF ⇌ [VOF(OH)₂] + H₂O. Its record lists a doubt.", "ωB97M-V": 2.2, "PBE0-D3(BJ)": 1.9, "r²SCAN-D4": 1.2, "CCSD(T)": 2.6}, {"member": "Nb", "note": "[NbO(OH)₃(H₂O)₂] + HF ⇌ [NbOF(OH)₂(H₂O)₂] + H₂O.", "ωB97M-V": 7.4, "PBE0-D3(BJ)": 7.1, "r²SCAN-D4": 6.3, "CCSD(T)": 6.8}, {"member": "Mo", "note": "[MoO(OH)₃(H₂O)] + HF ⇌ [MoOF(OH)₂(H₂O)₂].", "ωB97M-V": 5.7, "PBE0-D3(BJ)": 3.2, "r²SCAN-D4": 3.9}, {"member": "Ta", "note": "[TaO(OH)₃(H₂O)₂] + HF ⇌ [TaF(OH)₄(H₂O)] + H₂O.", "ωB97M-V": 6.5, "PBE0-D3(BJ)": 6.1, "r²SCAN-D4": 6.0}, {"member": "W", "note": "[WO(OH)₃(H₂O)₂] + HF ⇌ [WOF(OH)₂(H₂O)₂] + H₂O.", "ωB97M-V": 4.7, "PBE0-D3(BJ)": 4.3, "r²SCAN-D4": 3.4}]}, {"quantity": "log₁₀ K of exchange, with no outer waters", "methods_and_checks": ["Single points in def2-TZVPD and SMD water, with any CCSD(T) in a local approximation (DLPNO) and near its basis limit, on B3LYP-D4's structures and vibrations of the lowest forms that a learned potential proposed, at 25 °C. Each species' form was chosen by ωB97M-V, allowing for outer waters, and so needn't be its lowest without them, or in another method. We found too few measured constants of this sort to check it. As a rough guide, this is the check of our binding constants. Against 553 binding constants that were measured, or follow from measured constants, ωB97M-V's values with no outer waters were 9.3 powers of ten off on average (185% of their mean size), with a mean error of +9.3.", {"for": ["V", "Nb", "Ta"], "about": "The local approximation can err more for a metal's oxo ions than for other species. On seven such reactions it was within 0.04 eV of canonical CCSD(T) for four, and off by 1.0, 2.2 and 2.3 powers of ten for the rest, the last being for HMnO₄'s pKa with no outer waters, which it puts at −2.0 against the canonical −4.3 (about 50% off)."}], "members": [{"member": "V", "note": "[VO(OH)₃] + HF ⇌ [VOF(OH)₂] + H₂O. Its record lists a doubt.", "ωB97M-V": 4.6, "PBE0-D3(BJ)": 4.4, "r²SCAN-D4": 5.1, "LC-ωPBE-D3(BJ)": 5.1, "CCSD(T)": 5.0}, {"member": "Nb", "note": "[NbO(OH)₃(H₂O)₂] + HF ⇌ [NbOF(OH)₂(H₂O)₂] + H₂O.", "ωB97M-V": 9.9, "PBE0-D3(BJ)": 9.5, "r²SCAN-D4": 10.1, "LC-ωPBE-D3(BJ)": 10.3, "CCSD(T)": 9.3}, {"member": "Mo", "note": "[MoO(OH)₃(H₂O)] + HF ⇌ [MoOF(OH)₂(H₂O)₂].", "PBE0-D3(BJ)": 4.8, "r²SCAN-D4": 6.5, "LC-ωPBE-D3(BJ)": 6.0}, {"member": "Ta", "note": "[TaO(OH)₃(H₂O)₂] + HF ⇌ [TaF(OH)₄(H₂O)] + H₂O.", "ωB97M-V": 11.1, "PBE0-D3(BJ)": 10.5, "r²SCAN-D4": 11.5, "LC-ωPBE-D3(BJ)": 11.8}, {"member": "W", "note": "[WO(OH)₃(H₂O)₂] + HF ⇌ [WOF(OH)₂(H₂O)₂] + H₂O.", "ωB97M-V": 7.9, "PBE0-D3(BJ)": 7.5, "r²SCAN-D4": 8.2, "LC-ωPBE-D3(BJ)": 8.2}]}, {"quantity": "the product's shortest bond from the centre to that ligand, in Å", "methods_and_checks": ["B3LYP-D4 in C-PCM water, with no outer waters. Each species' form was chosen by ωB97M-V, allowing for outer waters, and so needn't be its lowest without them, or in another method."], "members": [{"member": "V", "note": "In [VOF(OH)₂].", "B3LYP-D4": 1.768}, {"member": "Nb", "note": "In [NbOF(OH)₂(H₂O)₂].", "B3LYP-D4": 1.968}, {"member": "Mo", "note": "In [MoOF(OH)₂(H₂O)₂].", "B3LYP-D4": 1.97}, {"member": "Ta", "note": "In [TaF(OH)₄(H₂O)].", "B3LYP-D4": 1.973}, {"member": "W", "note": "In [WOF(OH)₂(H₂O)₂].", "B3LYP-D4": 1.982}]}]}